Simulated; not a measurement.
{"formula": "Zn2GeSiN4", "space_group": "I-4", "property": "point defect", "of": {"defect": "Ge on Zn's site", "site": ["Zn", "2a", 0, 0, 0]}, "method": {"name": "HSE06 supercell at one k-point, with the atoms held where r²SCAN left them after a search in PBEsol, and corrected for its size", "program": "VASP 6.6.1, with our DFT code for the band gap and the permittivities, and pydefect 0.10.1 for the correction", "known_error": "This sort of defect wasn't checked systematically, but donors' levels deeper than 0.1 eV were 0.3 eV from measured ones on average, and anion vacancies' 0.5 eV."}, "notes": ["Charges from +2 to 0 were calculated, in a supercell of 80 atoms whose images lie 9.6 Å apart. There, at one mean-value k-point, away from Γ, VASP relaxed eleven defect structures with PBEsol, and then, with r²SCAN, the best at each charge that the defect held. A relaxation stops, often at its first step in the second functional, once it is predicted to gain under 4 meV more in the first or 8 meV in the second, and that gain is counted. One that runs out of steps may have up to 50 meV left. The size correction (after Kumagai and Oba) uses a static permittivity of 9.5 to 9.8 by axis. Of two sites it is on the one that is lowest at a charge of +2, by 0.17 eV in PBEsol. Its other charges were started only there, and on another site its levels may differ.", "Only the nearest neighbours are listed, so longer bonds may be left out.", "The remaining notes are on the crystal's structure and ground state.", "The gap in r²SCAN is typically 20 to 30% too narrow, by our tests."], "caution": "Some of these results are doubtful; see the notes after them.", "values": {"host_band_gap_eV": 4.0, "stable_charges": null, "transition_levels": [{"charges": "+2/0", "above_valence_band_eV": null, "below_conduction_band_eV": null}]}, "structure": {"cell": {"a": 4.496, "c": 8.515}, "sites": [["Zn", "2a", 0, 0, 0], ["Zn", "2c", 0, 0.5, 0.25], ["Ge", "2b", 0, 0, 0.5], ["Si", "2d", 0, 0.5, 0.75], ["N", "8g", 0.2059, 0.2607, 0.6299]], "relaxed_in": "r²SCAN", "starting_structure": "a calculated one from the Open Quantum Materials Database"}, "ground_state": {"method": "r²SCAN", "program": "our DFT code", "energy_above_hull_meV_per_atom": 9, "magnetic_order": "none"}, "notes_on_the_results": {"notes": ["VASP then ran HSE06 on four of the defect's structures and on the perfect cell, with the atoms held. Those are the states that were stable in r²SCAN or might become so, and the hybrid hasn't tested any other charge. The valence-band top is the perfect cell's highest level, moved by r²SCAN's step from its k-point to the true top, and the gap of 4.0 eV is HSE06's by our DFT code.", "As the Fermi level rises through the gap, the defect's charge seems to go from +2 to 0. (+2/0) isn't settled: at a charge of +1, the study in r²SCAN, with self-interaction taken out, traps its electron, and the hybrid binds it less than that study does, and by under 0.6 eV if at all, on a structure from that study. Whatever that state's energy, the charges +2 and 0 cross 3.50 eV above the valence-band top and 0.50 eV below the conduction-band bottom. The charge of 0 may not be stable at all, since the state at a charge of +1 may lie lower. No negative state was found to be stable in the gap.", "Counting from the valence-band top, the study from r²SCAN's energies, in the same gap, has (+2/+1) at 3.25 eV; (+1/0) unsettled at 3.70 eV. That study's energy at a charge of +1 isn't plain r²SCAN's, whose self-interaction tends to spread a carrier. The trapped electron's energy is taken from its orbital, as calculated in the same structure without that carrier. Not all of that study's levels are settled.", "At a charge of +2, it has 4 N at 1.90 Å, where Zn had 4 N at 2.03 Å. At a charge of 0, it has 4 N at 2.18 Å, where Zn had 4 N at 2.03 Å.", "With self-interaction taken out, the study in r²SCAN traps an electron 0.76 eV from the conduction-band bottom, at a charge of +1. Methods can differ by half an eV or more on such a carrier, even on one structure.", "No run was made at a negative charge, since the search stops where PBEsol shows no level of the defect's own for more electrons, so such a state isn't ruled out.", "These further numbers aren't settled. A state at a charge of +1 isn't counted, since a carrier is bound less than in r²SCAN with its self-interaction taken out. If it is counted, then by HSE06's own states, at +2, +1 and 0, the metastable (+2/+1) lies 0.41 eV below the conduction-band bottom.", "HSE06 often makes so wide a gap too narrow, by a few tenths of an eV or, in the widest, by over 2 eV, so levels may lie further from one edge or both than is given, and one just inside the true gap may be missed.", "Another form of this crystal is 4 meV per atom lower, so this one may be unstable to a distortion that this supercell can't hold."]}, "run_times": {"this_property": ["Our DFT code, r²SCAN single point (8 atoms, 5×5×5 k-mesh): 5 s on 4 vCPUs (AMD EPYC).", "Our DFT code, HSE06 single point with band energies (8 atoms, 75 k-points, bands at 3 k-points): 25 s on 16 vCPUs (AMD EPYC).", "Our DFT code, r²SCAN single point with band energies (8 atoms, 245 k-points, bands at 4 k-points): 7 s on 4 vCPUs (AMD EPYC).", "Our DFT code, r²SCAN DFPT Γ-point phonons, permittivity and Born charges with their ground state (8 atoms, 5×5×5 k-mesh, further k-points of its own for the field's response): 21 s on 16 vCPUs (Intel Xeon).", "pydefect, finite-size charge corrections, 17 runs: 2 to 6 s each on 4 vCPUs (AMD EPYC), summing to 53 s.", "Its runs, timed or not, include those on the perfect crystal, and the semilocal search for the defect's structures."]}}